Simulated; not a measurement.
{"formula": "La5As4Se", "space_group": "Immm", "property": "Bader charges", "method": {"name": "r²SCAN+rVV10, with Bader's analysis of the density", "program": "our DFT code", "known_error": "In our tests on over 100 crystals, our DFT code's and VASP's mean charges of an element differed by 0.01 e in the median, and by about 0.3 e at most, in perchlorates, where our DFT code's match a calculation with all the electrons."}, "notes": ["A Bader charge is not an oxidation state: in a salt it's usually smaller, and in an alloy it also counts how the atoms share the space.", "Our own script averages the atoms' charges, and gives any maximum of the density on a bond between two like atoms of a non-metal or metalloid to those atoms.", "Electrons between the atoms, as in an electride, count as an atom's unless the density has a maximum there."], "structure": {"cell": {"a": 4.354, "b": 6.151, "c": 21.77}, "sites": [["La", "2a", 0, 0, 0], ["La", "4i", 0, 0, 0.1999], ["La", "4i", 0, 0, 0.3965], ["As", "4j", 0.5, 0, 0.0987], ["As", "4j", 0.5, 0, 0.3005], ["Se", "2d", 0.5, 0, 0.5]], "relaxed_in": "r²SCAN+rVV10", "starting_structure": "a calculated one from the Alexandria database"}, "values": {"mean_charges_e": {"La": 1.65, "As": -1.72, "Se": -1.39}, "mean_basin_volumes_Å3": {"La": 23.1, "As": 35.5, "Se": 34.0}}, "ground_state": {"method": "r²SCAN+rVV10", "program": "our DFT code", "energy_above_hull_meV_per_atom": 4, "magnetic_order": "none"}, "run_times": {"this_property": ["Our DFT code, r²SCAN+rVV10 single point with Bader charges (10 atoms, 336 k-points): 17 s on 16 vCPUs (AMD EPYC)."]}}